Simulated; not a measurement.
{"formula": "Zr4C2SbP", "space_group": "P-6m2", "property": "orbital make-up of the electronic states", "method": {"name": "r²SCAN, with Löwdin's projections of the states", "program": "our DFT code", "known_error": "In our tests on 61 crystals, our DFT code and VASP agreed within 0.05 eV on a centre and 1 point on a share nine times in ten, but another choice of orbitals often changes a share by 10 to 60% of itself, and typically moves a centre by 0.1 eV, or by 0.3 for an early metal's d and 0.7 for a metal's p."}, "notes": ["Our DFT code projects the states on free atoms' orbitals, made orthogonal by Löwdin's method, and our own script averages over energy, so counts and shares are approximate.", "A shell's centre is the mean energy of the middle 80% of its filled states, over all its element's atoms, and its marks are the means around their 10% and 90% points. Its count includes its share of the bonds, so a formally empty shell has one too.", "Energies are from the Fermi level, and states are counted down to −17 eV. A shell may have gaps between its marks, so its centre is a mean and needn't be a level. Weight in a distant band can pull a mark far out, and the centre too.", "Densities of states are of both spins, and are converged to about 5%, except beside narrow peaks and in dips. Those at the Fermi level are averaged over about 0.1 eV, so beside a steep edge they take in its tail.", "The rest of the states lies in shells that aren't named, such as most elements' outer s, or in no orbital, as between the atoms. Most metals' empty p shells aren't projected on, so their neighbours' counts and shares take in part of that weight.", "These states are calculated without spin–orbit coupling, which would split Sb 5p."], "structure": {"cell": {"a": 3.449, "c": 13.128}, "sites": [["Zr", "2g", 0, 0, 0.3648], ["Zr", "2h", "1/3", "2/3", 0.174], ["C", "2i", "2/3", "1/3", 0.2667], ["Sb", "1a", 0, 0, 0], ["P", "1d", "1/3", "2/3", 0.5]], "relaxed_in": "r²SCAN", "starting_structure": "a calculated one from the Open Quantum Materials Database"}, "values": {"filled_shells": {"Zr 4d": {"electrons_per_atom": 2.9, "centre_eV": null, "lower_mark_eV": null, "upper_mark_eV": -0.5}, "C 2p": {"electrons_per_atom": 3.3, "centre_eV": -3.17, "lower_mark_eV": -4.6, "upper_mark_eV": -2.3}, "Sb 5s": {"electrons_per_atom": 1.6, "centre_eV": -10.01, "lower_mark_eV": -11.6, "upper_mark_eV": -6.5}, "Sb 5p": {"electrons_per_atom": 3.5, "centre_eV": -3.49, "lower_mark_eV": -6.0, "upper_mark_eV": -1.2}, "P 3p": {"electrons_per_atom": 3.8, "centre_eV": -3.01, "lower_mark_eV": -4.9, "upper_mark_eV": -1.1}}, "states_at_the_fermi_level_per_eV_per_atom": 0.54, "mean_states_per_eV_per_atom_in_ranges_from_the_fermi_level": {"−1.5 to 0 eV": 0.36, "−0.3 to 0 eV": 0.39, "0 to 0.3 eV": 0.48, "0 to 1.5 eV": 0.38}, "shares_at_the_fermi_level_percent": {"Zr 4d": 59, "Sb 5p": 24, "C 2p": 7, "P 3p": 4, "Sb 5s": 1, "the rest": 4}, "states_at_the_fermi_level_per_eV_per_atom_of_its_element": {"Zr 4d": 0.64, "C 2p": 0.16, "Sb 5s": 0.049, "Sb 5p": 1.02, "P 3p": 0.19}}, "ground_state": {"method": "r²SCAN", "program": "our DFT code", "energy_above_hull_meV_per_atom": 72, "magnetic_order": "none"}, "notes_on_the_results": {"notes": ["Part of Zr 4d lies far down, among the s bands, which pull its lower mark down to −8.3 eV, and can pull its centre too, which comes out at −2.97 eV, so neither is given as a value.", "Within 1.5 eV of the Fermi level the density of states, per eV and atom and averaged over about 0.1 eV, is highest (0.57) at +0.05 eV. It stays above half of that from −1.38 to +0.33 eV. Within 1.5 eV of the Fermi level it is lowest (0.23) at the lower end of that range."]}, "run_times": {"this_property": ["Our DFT code, r²SCAN single point with density of states (8 atoms, 432 k-points, 2,420-point k-mesh for the density of states): 50 s on 4 vCPUs (Intel Xeon)."]}}